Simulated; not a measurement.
{"formula": "CdFeCl4", "space_group": "I-4", "property": "magnetic ground state among collinear orders", "method": {"name": "r²SCAN+U+rVV10 (U = 2.5 eV on Fe)", "program": "dft", "known_error": "On oxides and halides with a U in our tests, it told rightly whether a magnet has a net moment or is an antiferromagnet in 158 of 184, missed measured ordered moments by 0.3 μB on average, and gave an order to 10 of 11 that really have none. Its competing phases and elements may have used any of our builds. Put on one zero, their energies agreed within 0.13 meV per atom in nine of ten, but about one magnetic run in fifty ended in another state."}, "notes": ["The moments are spins alone, and a site's is that within a sphere whose radius is about 0.4 of its atom's shortest bond.", "In our tests on five chlorides and bromides, the gap in r²SCAN with a U was up to 1.5 eV too narrow."], "caution": "Some of these results are doubtful; see the notes after them.", "values": {"magnetic_order": "antiferromagnetic", "kind_of_order_is_decided_in_this_method": true, "net_moment_μB_per_formula_unit": 0.0, "site_moments_μB": {"Fe": [3.51, -3.51], "Cl": [0.04, -0.04]}, "list_of_orders": [{"order": "the ground state's order (spins opposed in half of the Fe–Fe pairs at 5.31 Å and half at 6.83 Å)", "energy_meV_per_magnetic_atom": -0.6}, {"order": "spins opposed in all of the Fe–Fe pairs at 5.31 Å and half at 6.83 Å", "energy_meV_per_magnetic_atom": -0.3}, {"order": "spins opposed in none of the Fe–Fe pairs at 5.31 Å and all at 6.83 Å", "energy_meV_per_magnetic_atom": -0.2}, {"order": "parallel spins", "energy_meV_per_magnetic_atom": 0}]}, "structure": {"cell": {"a": 5.308, "c": 11.422}, "sites": [["Cd", "2a", 0, 0, 0], ["Fe", "2c", 0, 0.5, 0.25], ["Cl", "8g", 0.2318, 0.2364, 0.3713]], "relaxed_in": "r²SCAN+U+rVV10 (U = 2.5 eV on Fe)", "starting_structure": "a calculated one from the Alexandria database"}, "ground_state": {"method": "r²SCAN+U+rVV10", "program": "dft", "energy_above_hull_meV_per_atom": 110}, "notes_on_the_results": {"notes": ["By their coarse meshes of k-points, the list's energies can be several meV off.", "The lowest orders that were compared lie within 1 meV per magnetic atom of each other, so in this method the crystal would order only below about 10 K, if at all, unless other pairs of spins couple more strongly.", "Spins are opposed in half of the Fe–Fe pairs at 5.31 Å and in half at 6.83 Å. The spins form alternating (101) layers, 4.8 Å apart.", "This is the lowest state found from eight collinear starts. The list's distances and energies, per Fe, are from rougher runs with fewer k-points, on the structure relaxed from parallel spins. With the full k-points, and relaxed only where that promised a gain, this state lies 0.6 meV per Fe below parallel spins. Relaxing this order promised next to no gain, so its structure is the one to which the parallel start relaxed. The list leaves out the state without moments, which lies at +4172.", "The electrons with a U may settle in several states, and this is the lowest that a search found in this cell."]}}